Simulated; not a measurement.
{"formula": "C5H4N4S", "space_group": "Ibam", "property": "relaxed structure and formation energy", "method": {"name": "r²SCAN+rVV10", "program": "dft", "known_error": "On molecular and organic crystals with hydrogen in our tests, none with a Hubbard U, it put 14 formation energies 0.1 eV per atom below their measured enthalpies, and made volumes 5% too small, on average. Its competing phases and elements may have used any of our builds. Put on one zero, their energies agreed within 0.13 meV per atom in nine of ten, but about one magnetic run in fifty ended in another state."}, "notes": ["The hull is built from a list of measured and predicted phases of these elements, in the same method. Most of those were relaxed by a learned potential and then loosely by DFT, which in a few left the potential's cell as it was.", "The formation energy leaves out zero-point energy, which matters with so much hydrogen, and in our tests those of compounds rich in N–H bonds lay 0.06 to 0.19 eV per atom below their measured enthalpies.", "The cohesive energy is relative to free atoms, and not to free molecules.", "An organic compound can lie far above the hull and still keep, since its bonds change only over high barriers.", "The groups are judged by their atoms' distances, and leave out bonds to metals.", "A label such as C1 counts that element's sites, in the structure's order.", "The formation energy is relative to graphite, H₂ molecules, N₂ molecules and orthorhombic S₈.", "Our list of phases has no other structure of this formula, so none was compared.", "In a crystal of molecules, the gap in r²SCAN+rVV10 was typically 35 to 45% narrower than by G₀W₀ in our tests."], "values": {"formation_energy_eV_per_atom": 0.025, "energy_above_hull_meV_per_atom": 192, "cohesive_energy_eV_per_atom": 4.99, "band_gap_eV": 2.41, "gap_is_direct": true, "least_direct_gap_eV": 2.41, "density_g_per_cm3": 1.67, "volume_Å3_per_atom": 10.79, "magnetic_order": "none", "covalent_groups_of_non_metals_per_formula_unit": {"C5H4N4S": 1}, "dimensions_of_bonding": 0, "is_polar": false, "nearest_neighbours_Å": {"H–N": 1.03, "C–H": 1.08, "C–N": 1.31, "C–C": 1.4, "C–S": 1.66}, "neighbours": {"C1": "1 H at 1.08 Å and 2 N at 1.31 and 1.35 Å (N–C–N 126°)", "C2": "2 N at 1.34 and 1.36 Å and 1 C at 1.40 Å", "C3": "1 N at 1.38 Å, 1 C at 1.42 Å (N–C–C 112°) and 1 S at 1.66 Å", "C4": "1 H at 1.08 Å, 1 N at 1.33 Å and 1 C at 1.41 Å (N–C–C 110°)", "C5": "3 C (1 at 1.40, 1 at 1.41 and 1 at 1.42 Å)", "H1 and H4": "1 N at 1.03 to 1.04 Å, facing 1 N at 1.81 to 1.98 Å (N–H···N 158 to 174°)", "H2 and H3": "1 C at 1.08 Å", "N1": "2 C at 1.31 and 1.36 Å (112° apart)", "N2": "1 H at 1.03 Å, 1 C at 1.34 Å and 1 N at 1.36 Å (C–N–N 111°)", "N3": "1 H at 1.04 Å and 2 C at 1.35 and 1.38 Å (C–N–C 125°)", "N4": "1 C at 1.33 Å and 1 N at 1.36 Å (C–N–N 107°)", "S": "1 C at 1.66 Å"}, "lowest_mixture_of_other_formulas": [{"formula": "C3H6N6", "space_group": "P2_1/c", "share_of_atoms": 0.429, "formation_energy_eV_per_atom": -0.23}, {"formula": "C", "share_of_atoms": 0.271}, {"formula": "(NH4)2S5", "space_group": "P2_1/c", "share_of_atoms": 0.214, "formation_energy_eV_per_atom": -0.3, "structure_is_from": "the Materials Project"}, {"formula": "N2", "space_group": "P4_2/mnm", "share_of_atoms": 0.086, "formation_energy_eV_per_atom": -0.047, "structure_is_from": "the Materials Project"}], "energy_above_that_mixture_meV_per_atom": 192}, "measured": ["Measured at 298 K: a = 13.153 Å, b = 14.597 Å and c = 6.584 Å (Singh and Pedersen, Acta Crystallographica C, 1993; COD 2001645). The relaxed volume is 4.4% smaller. In the measured cell, the relaxed fractional coordinates put every atom but H within 0.05 Å of its measured place, and every H within 0.32 Å. A measured place of H is often rough, above all where it was found with X-rays, which hardly see H and put it too near the atom that it is bonded to.", "Measured: volume 11.29 Å³/atom (298 K, diffraction)."], "structure": {"cell": {"a": 13.176, "b": 14.469, "c": 6.338}, "sites": [["C", "8j", 0.1247, 0.1826, 0], ["C", "8j", 0.154, 0.0317, 0], ["C", "8j", 0.1996, 0.634, 0], ["C", "8j", 0.2005, 0.4532, 0], ["C", "8j", 0.2403, 0.5434, 0], ["H", "8j", 0.0664, 0.9088, 0], ["H", "8j", 0.0755, 0.2425, 0], ["H", "8j", 0.1219, 0.4316, 0], ["H", "8j", 0.2487, 0.2692, 0], ["N", "8j", 0.0835, 0.1002, 0], ["N", "8j", 0.1363, 0.9402, 0], ["N", "8j", 0.2252, 0.2004, 0], ["N", "8j", 0.2249, 0.8918, 0], ["S", "8j", 0.078, 0.6632, 0]], "relaxed_in": "r²SCAN+rVV10", "before_relaxation": {"source": "a measured one from the Crystallography Open Database", "space_group": "Ibam", "cell": {"a": 13.153, "b": 14.597, "c": 6.584}, "sites": [["C", "8j", 0.1255, 0.1807, 0], ["C", "8j", 0.1562, 0.0321, 0], ["C", "8j", 0.1984, 0.6343, 0], ["C", "8j", 0.1987, 0.4549, 0], ["C", "8j", 0.2394, 0.5448, 0], ["H", "8j", 0.077, 0.905, 0], ["H", "8j", 0.092, 0.227, 0], ["H", "8j", 0.135, 0.439, 0], ["H", "8j", 0.247, 0.261, 0], ["N", "8j", 0.0843, 0.0993, 0], ["N", "8j", 0.1385, 0.9417, 0], ["N", "8j", 0.2258, 0.1997, 0], ["N", "8j", 0.2278, 0.8939, 0], ["S", "8j", 0.0781, 0.6638, 0]]}}, "notes_on_the_results": {"notes": ["DFT reaches this structure both by itself and after a learned potential has taken the relaxation's first steps. No distortion of lower symmetry was looked for, except any that an order of spins or orbitals brings, so the crystal may be unstable against one.", "The strongest bonds, judged by their lengths, form separate C₅H₄N₄S groups, and the shortest contact between those is H–N at 1.81 Å. Between atoms other than H it is N–N at 2.85 Å.", "The relaxed crystal is itself among the listed phases, and the Materials Project or the COD lists a sample in its space group.", "No moments survive from a start with parallel spins.", "The band gap is direct, at a point near k = (0, 0.8, 0). The valence bands are as high at a point near k = (0, 0.56, 0), to within 0.01 eV. Here k is in the reciprocal axes of the conventional cell."]}, "run_times": {"relaxation_and_ground_state": ["The learned potential PET-MAD, first guess at the structure, which DFT may not use (56 atoms): 27 s on 4 vCPUs (AMD EPYC).", "r²SCAN+rVV10 single point, 2 runs (56 atoms, 24 k-points, spin-polarised): 10 to 14 s each on 16 vCPUs.", "r²SCAN+rVV10 relaxation, 5 runs (56 atoms): from 10 s (24 k-points, 2 steps) to 17 s (24 k-points, 10 steps) on 16 vCPUs, summing to 70 s.", "r²SCAN+rVV10 single point with band energies, 2 runs (56 atoms, 24 k-points): 11 s (bands at 14 k-points) and 22 s (bands at 59 k-points) on 16 vCPUs (AMD EPYC).", "Together these used 36 vCPU-minutes."]}}